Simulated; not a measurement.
{"formula": "MnPd5Ga", "space_group": "P4/mmm", "property": "magnetocrystalline anisotropy and orbital moments", "method": {"name": "r²SCAN with spin–orbit coupling, in the projected form, by second variation, summed by tetrahedra", "program": "dft", "known_error": "On 20 ferromagnetic metals in our tests, given their measured structures and orders, it had the measured easy direction for 16 and the anisotropy constant within a factor of two for 10, but another order can reverse its sign. r²SCAN has no unique form for spins that can tilt. On 60 random magnets with small cells, in the DFT code but with smearing, older PAW data and coarser k-meshes, the spin–orbit part in its multicollinear form, which we trust less, differed from the projected form's by a median of 21%, and had the other sign for 6. In the projected form, second variation came within 10% of self-consistent runs for 56 of the 58 of those that had both."}, "notes": ["The anisotropy is for 0 K, and includes the dipolar energy. We haven't tested the orbital moments against measurements.", "An element's sites are numbered as they come in the structure.", "The remaining notes are on the crystal's structure and ground state.", "r²SCAN can give a metal moments that are too large, or that the real one lacks, and can choose the wrong order."], "values": {"anisotropy_constant_MJ_per_m3": -0.047, "anisotropy_energy_meV_per_magnetic_atom": -0.032, "easy_plane_at_right_angles_to": "c", "direction_is_clear_of_the_k_point_error": true, "orbital_moments_μB": {"spins along c": {"Mn": 0.018, "Pd1": 0.007}, "spins along a": {"Mn": 0.016, "Pd1": 0.008}}}, "structure": {"cell": {"a": 3.984, "c": 6.858}, "sites": [["Mn", "1a", 0, 0, 0], ["Pd", "1c", 0.5, 0.5, 0], ["Pd", "4i", 0, 0.5, 0.2794], ["Ga", "1d", 0.5, 0.5, 0.5]], "relaxed_in": "r²SCAN", "starting_structure": "a calculated one from the Alexandria database"}, "ground_state": {"method": "r²SCAN", "program": "dft", "energy_above_hull_meV_per_atom": 67, "magnetic_order": "antiferromagnetic"}, "notes_on_the_results": {"notes": ["In the calculated order, spins are parallel out to 5.63 Å, and opposed in all of the Mn–Mn pairs at 6.86 Å and in all at 7.93 Å. The real crystal's pattern can be another.", "Spin–orbit coupling is added to the collinear state by second variation. In r²SCAN the spin moments within atomic spheres are Mn ±4.19, Pd1 ±0.12, Pd2 ±0.05 μB.", "The spins lie in the plane at right angles to c. Along c they cost 0.0322 meV per magnetic atom more, so K = −0.047 MJ/m³, to within about 0.012 from the k-points and how they are summed.", "In meV per magnetic atom, the energy along a less that along c is made of +0.077 from spin–orbit coupling in second variation with smearing, +0.005 from removing the smearing and −0.114 from the dipolar fields between the atoms (without a sample's shape). Half the change in each element's spin–orbit energy is Mn +0.035, Pd +0.032, Ga +0.005. That splits what two elements cause together equally between them, and would add up to the first part if second order were exact.", "Orbital moments are means over a site's atoms, projected on orthogonalised (Löwdin) atomic orbitals, in second variation, and positive where parallel to the atom's spin.", "The dipolar part is summed over the spin density of the run without spin–orbit coupling. It leaves out each atom's field on itself, taking an atom to be all the points that lie nearest to it. With touching spheres as the atoms, it would be −0.115 meV per magnetic atom, in place of −0.114.", "In its projected form, r²SCAN sees the spin density only along the direction that is being tested, so a tilt of the spins away from that direction has no exchange field.", "The finest k-mesh has 1,600 points. The directions' energies are summed on it by tetrahedra, which have no smearing but converge more slowly with the k-mesh. The density, the spin and orbital moments and the elements' shares have a Gaussian smearing of 0.1 eV. The PAW data and the cutoff, of 528 eV, are the defaults of the DFT code."]}, "run_times": {"this_property": ["r²SCAN single point (14 atoms, 200 k-points, spin-polarised): 37 s on 8 vCPUs (Intel Xeon).", "NumPy and SciPy, dipolar sum over the spin density: 9 s on 8 vCPUs (Intel Xeon).", "r²SCAN single point with force-theorem magnetic anisotropy, continued from the converged state (14 atoms, 200 k-points, 1,600-point k-mesh for the non-self-consistent bands, spin-polarised): 8.3 min on 8 vCPUs (Intel Xeon).", "Together these used 73 vCPU-minutes."]}}